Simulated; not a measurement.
{"formula": "Y3Pt4Ge13", "space_group": "R3c", "property": "Bader charges", "method": {"name": "r²SCAN, with Bader's analysis of the density", "program": "our DFT code", "known_error": "In our tests on over 100 crystals, our DFT code's and VASP's mean charges of an element differed by 0.01 e in the median, and by about 0.3 e at most, in perchlorates, where our DFT code's match a calculation with all the electrons."}, "notes": ["Sites are numbered by element in the order of the structure's list, and are given only where an element's atoms differ by 0.05 e or more.", "A Bader charge is not an oxidation state: in a salt it's usually smaller, and in an alloy it also counts how the atoms share the space.", "Our own script averages the atoms' charges, and gives any maximum of the density on a bond between two like atoms of a non-metal or metalloid to those atoms.", "Electrons between the atoms, as in an electride, count as an atom's unless the density has a maximum there.", "The values leave out spin–orbit coupling."], "structure": {"cell": {"a": 12.767, "c": 15.735}, "sites": [["Y", "18b", 0.0025, 0.2513, 0], ["Pt", "6a", 0, 0, 0.5001], ["Pt", "18b", 0.1624, 0.3332, 0.8353], ["Ge", "6a", 0, 0, 0.2438], ["Ge", "18b", 0.0145, 0.15, 0.615], ["Ge", "18b", 0.0356, 0.4328, 0.8562], ["Ge", "18b", 0.1624, 0.4903, 0.0869], ["Ge", "18b", 0.1772, 0.4628, 0.4647]], "relaxed_in": "r²SCAN", "starting_structure": "a calculated one from the Materials Project"}, "values": {"mean_charges_e": {"Y": 1.75, "Pt": -1.16, "Ge": -0.05}, "charges_of_unlike_sites_e": {"Ge1": -0.13, "Ge2": -0.01, "Ge3": -0.14, "Ge4": -0.13, "Ge5": 0.12}, "mean_basin_volumes_Å3": {"Y": 15.1, "Pt": 22.1, "Ge": 18.2}}, "ground_state": {"method": "r²SCAN", "program": "our DFT code", "energy_above_hull_meV_per_atom": 95, "magnetic_order": "none"}, "run_times": {"this_property": ["Our DFT code, r²SCAN single point with Bader charges (40 atoms, 128 k-points): 1.8 min on 16 vCPUs (AMD EPYC)."]}}